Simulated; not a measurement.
{"formula": "C9H6O7Sr", "space_group": "P-1", "property": "spin–orbit splittings at the band edges", "method": {"name": "r²SCAN with spin–orbit coupling", "program": "dft", "known_error": "In our tests on 11 semiconductors with no atom heavier than tellurium, r²SCAN's split-off energies were typically 5% under the measured ones (in Carrier and Wei, arXiv:cond-mat/0403409), while its gaps are usually too narrow, and its spin splittings have had only one test against measurement (Sakano et al., arXiv:1205.3005)."}, "notes": ["The bands, and so the gap, were made self-consistent with spin–orbit coupling, with no atom moved.", "The crystal has an inversion, which with time reversal keeps every level twofold, so no band's spins are split.", "Coordinates of k are in the reciprocal axes of the conventional cell.", "The remaining notes are on the crystal's structure and ground state.", "The gap in r²SCAN+rVV10 is typically 20 to 30% too narrow, by our tests."], "structure": {"cell": {"a": 6.704, "b": 6.841, "c": 10.723, "alpha": 88.6, "beta": 83.07, "gamma": 73.5}, "sites": [["Sr", "2i", 0.2372, 0.2536, 0.0523], ["H", "2i", 0.2221, 0.1862, 0.6275], ["H", "2i", 0.2734, 0.6892, 0.6064], ["H", "2i", 0.3296, 0.8629, 0.8279], ["H", "2i", 0.4197, 0.2257, 0.3197], ["H", "2i", 0.4111, 0.6215, 0.8139], ["H", "2i", 0.469, 0.3239, 0.5826], ["C", "2i", 0.0137, 0.7858, 0.149], ["C", "2i", 0.0115, 0.7506, 0.5012], ["C", "2i", 0.0572, 0.2172, 0.6175], ["C", "2i", 0.0862, 0.7732, 0.2764], ["C", "2i", 0.1355, 0.245, 0.3836], ["C", "2i", 0.2237, 0.7121, 0.5134], ["C", "2i", 0.2993, 0.7349, 0.2891], ["C", "2i", 0.3667, 0.7039, 0.4077], ["C", "2i", 0.454, 0.742, 0.1773], ["O", "2i", 0.0762, 0.2692, 0.2787], ["O", "2i", 0.0984, 0.6377, 0.0739], ["O", "2i", 0.1327, 0.0639, 0.8776], ["O", "2i", 0.3319, 0.2147, 0.4029], ["O", "2i", 0.3744, 0.397, 0.8378], ["O", "2i", 0.408, 0.8898, 0.1035], ["O", "2i", 0.4572, 0.7479, 0.8084]], "relaxed_in": "r²SCAN+rVV10", "starting_structure": "a measured one from the Crystallography Open Database"}, "values": {"r²SCAN_gap_without_the_coupling_eV": 3.44, "r²SCAN_gap_with_the_coupling_eV": 3.44, "valence_top_at": "Γ", "conduction_bottom_at": "zone-boundary point k = (0, 0, 0.5)", "valence_spin_splitting_meV": 0, "valence_spin_splitting_coefficient_α_eV_Å": 0, "conduction_spin_splitting_meV": 0, "conduction_spin_splitting_coefficient_α_eV_Å": 0}, "ground_state": {"method": "r²SCAN+rVV10", "program": "dft", "energy_above_hull_meV_per_atom": 132, "magnetic_order": "none"}, "notes_on_the_results": {"notes": ["Without the coupling, neither edge is a threefold level that lies clear of the other bands, so no split-off energy is given."]}, "run_times": {"this_property": ["r²SCAN single point, 2 runs (46 atoms): 10 s (24 k-points) and 13 s (90 k-points) on 16 vCPUs (AMD EPYC).", "r²SCAN single point with band energies, 2 runs (46 atoms, 24 k-points): 13 s (bands at 44 k-points) and 21 s (bands at 110 k-points) on 16 vCPUs (AMD EPYC).", "r²SCAN+SOC single point with band energies (46 atoms, 24 k-points, with a search for the band edges over many further k-points): 34 s on 16 vCPUs (AMD EPYC).", "Together these used 24 vCPU-minutes."]}}